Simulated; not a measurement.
{"conductor": "NiAl (CsCl type)", "space_group": "Pm-3m (221)", "shape": "a free-standing (111) film with both faces ending in Al", "atoms_in_the_bare_cut's_repeat": "Al7Ni6", "nominal_thickness_nm_at_r²SCAN's_lattice": 1.07, "series": ["The (111) films of NiAl (CsCl type) with both faces ending in Al", "Conductors' bare films of about 1.15 nm in thickness"], "about": "The ballistic conductance counts the channels that are open along the current, with the atoms at rest. It's the most that this perfect periodic structure could pass, with ideal contacts, and isn't a resistivity: a real line conducts far less once it's longer than a mean free path, and roughness can scatter its surface's states most.", "method": "Plane-wave PAW DFT in VASP, in r²SCAN, PBEsol and RPBE, at 450 eV, with the datasets Al and Ni, about 15 Å of vacuum and no dipole correction. The structure is r²SCAN's, and in PBEsol and RPBE it's scaled evenly to that method's own bulk volume, without being relaxed again. The self-consistent run, which gives the work function, has a Gaussian smearing of 0.06 eV, and k-points that span 60 Å or more. In its fixed potential we took the bands and their slopes at 685 k-points in r²SCAN, on a mesh that is 3 times as fine near the Fermi level. Our own script then continued each level linearly across its cell of that mesh, found the chemical potential at 300 K, and averaged the number of open channels over the electrons' energies. The bulk's values are calculated likewise, along the same direction. The nominal thickness is that of a layer that holds the conductor's atoms at the bulk's mean volume for an atom. The excess energy is at 0 K, over as much of the bulk crystal as its atoms make, with the rest as Al metal. That is a lower bound, as the conductor may form a richer compound before it can stand beside that element. 1 fΩ m² is 10⁻¹⁵ Ω m², and one quantum is 77.5 µS.", "structure_found_by": "It's a flat cut through the crystal. It keeps r²SCAN's bulk lattice along its plane, in the shortest repeat. PBEsol relaxed all its atoms, both as cut and from a shaken start with no symmetry. The shaken one ended no lower, to within 6 meV, so r²SCAN then relaxed the other. Longer repeats and other packings weren't searched, so it needn't be the lowest form, and a real film might reconstruct or break up. r²SCAN's relaxation has 0.1 eV of smearing, and k-points that span 40 Å or more. With those it also tried a start with parallel moments and one with mixed signs. No moment of 0.1 μB stayed that lowers the cell by 3 meV, so the final runs start with no spin.", "tests": "Our sums gave free electrons' exact conductance within 1% in one, two and three dimensions, but they can miscount at a node or a small gap, usually upwards, unless the mesh there is very fine. Several metals' bulk conductances are within about 1% of those that a second code, our DFT code, gave by another method, and CoSi's and CuAl2's within 3%. A finer mesh moved most tested bulks' by at most about 1%. In seven films, of Cu, Ru, Mo, NiAl, MoP, CoSi and NbAs, a cutoff of 600 eV, 5 Å more vacuum, denser k-points or a finer mesh for the bands moved r²SCAN's conductance by at most 1.1%, its excess energy by 0.4% and its work function by 0.03 eV (0.7%). ", "lab_check": "The conductance hasn't been checked against measurements. The work functions missed our check, on 24 clean faces of ten elements, in films of 1.5 nm or more, against Derry, Kern and Worth's recommended values (as arXiv:1902.07811 quotes them). On average r²SCAN's were 0.28 eV (5.9%) off, PBEsol's 0.20 eV (4.2%) and RPBE's 0.41 eV (8.7%), mostly too low, where our mark was 5%. Their changes between faces were 38 to 43% off, against a mark of 35%, though about 89% had the right sign.", "results": {"r²SCAN": {"ballistic_conductance_along": {"[10-1]": {"in_quanta_of_2e2_over_h_per_nm_of_width": 9.83, "per_area_of_the_cross_section_per_fOhm_m2": 0.709, "the_bulk's_per_fOhm_m2": 1.03, "over_the_bulk's": 0.69, "quanta_with_the_chemical_potential_shifted_by_eV": {"-0.2": 10.6, "-0.1": 10.1, "+0.1": 10.1, "+0.2": 10.2}, "conductivity_over_the_bulk's_if_all_states_had_one_lifetime": 0.719}, "[1-21]": {"in_quanta_of_2e2_over_h_per_nm_of_width": 9.91, "per_area_of_the_cross_section_per_fOhm_m2": 0.715, "the_bulk's_per_fOhm_m2": 1.05, "over_the_bulk's": 0.683, "quanta_with_the_chemical_potential_shifted_by_eV": {"-0.2": 10.8, "-0.1": 10.2, "+0.1": 10.2, "+0.2": 10.4}, "conductivity_over_the_bulk's_if_all_states_had_one_lifetime": 0.719}}, "density_of_states_at_the_chemical_potential_per_eV_and_atom_of_the_conductor": 0.256, "the_bulk's_density_of_states": 0.391, "work_function_eV": 4.2, "excess_energy_eV_per_atom": 0.218, "excess_energy_per_nominal_surface_J_m2": 1.6}, "PBEsol": {"lengths_scaled_by": 1.0003, "ballistic_conductance_along": {"[10-1]": {"in_quanta_of_2e2_over_h_per_nm_of_width": 9.86, "per_area_of_the_cross_section_per_fOhm_m2": 0.712, "the_bulk's_per_fOhm_m2": 1.03, "over_the_bulk's": 0.69, "quanta_with_the_chemical_potential_shifted_by_eV": {"-0.2": 10.9, "-0.1": 10.3, "+0.1": 10.4, "+0.2": 11.0}, "conductivity_over_the_bulk's_if_all_states_had_one_lifetime": 0.711}, "[1-21]": {"in_quanta_of_2e2_over_h_per_nm_of_width": 9.91, "per_area_of_the_cross_section_per_fOhm_m2": 0.715, "the_bulk's_per_fOhm_m2": 1.05, "over_the_bulk's": 0.682, "quanta_with_the_chemical_potential_shifted_by_eV": {"-0.2": 11.1, "-0.1": 10.4, "+0.1": 10.5, "+0.2": 11.1}, "conductivity_over_the_bulk's_if_all_states_had_one_lifetime": 0.711}}, "density_of_states_at_the_chemical_potential_per_eV_and_atom_of_the_conductor": 0.277, "the_bulk's_density_of_states": 0.401, "work_function_eV": 4.19, "excess_energy_eV_per_atom": 0.223, "excess_energy_per_nominal_surface_J_m2": 1.63}, "RPBE": {"lengths_scaled_by": 1.0186, "ballistic_conductance_along": {"[10-1]": {"in_quanta_of_2e2_over_h_per_nm_of_width": 9.72, "per_area_of_the_cross_section_per_fOhm_m2": 0.689, "the_bulk's_per_fOhm_m2": 0.997, "over_the_bulk's": 0.691, "quanta_with_the_chemical_potential_shifted_by_eV": {"-0.2": 11.0, "-0.1": 10.3, "+0.1": 10.2, "+0.2": 11.5}, "conductivity_over_the_bulk's_if_all_states_had_one_lifetime": 0.71}, "[1-21]": {"in_quanta_of_2e2_over_h_per_nm_of_width": 9.83, "per_area_of_the_cross_section_per_fOhm_m2": 0.696, "the_bulk's_per_fOhm_m2": 1.01, "over_the_bulk's": 0.687, "quanta_with_the_chemical_potential_shifted_by_eV": {"-0.2": 11.1, "-0.1": 10.4, "+0.1": 10.3, "+0.2": 11.6}, "conductivity_over_the_bulk's_if_all_states_had_one_lifetime": 0.71}}, "density_of_states_at_the_chemical_potential_per_eV_and_atom_of_the_conductor": 0.328, "the_bulk's_density_of_states": 0.425, "work_function_eV": 4.11, "excess_energy_eV_per_atom": 0.19, "excess_energy_per_nominal_surface_J_m2": 1.34}}, "agreement_on_the_conductance_per_area": {"[10-1]": {"range_across_methods_as_percent_of_their_mean": 3, "it_is": "below the bulk's in every method"}, "[1-21]": {"range_across_methods_as_percent_of_their_mean": 3, "it_is": "below the bulk's in every method"}}, "inside_the_film": {"about": "In r²SCAN. The shares of the conductance along [10-1] weigh each state by its projections on the atoms' spheres, which favour d orbitals.", "layers": 13, "spacings_of_the_top_layers_in_the_bulk_and_here_A": [[0.826, 0.82], [0.826, 0.666], [0.826, 0.937]], "percent_of_the_conductance_by_layer_from_the_top": [["Al", 1.9], ["Ni", 12.0], ["Al", 1.7], ["Ni", 16.1], ["Al", 1.3], ["Ni", 16.3], ["Al", 1.4], ["Ni", 16.3], ["Al", 1.3], ["Ni", 16.1], ["Al", 1.7], ["Ni", 12.0], ["Al", 1.9]]}, "structure_in_r²SCAN": {"repeat_A": [[4.0469, 0.0, 0.0], [2.0235, 3.5047, 0.0]], "currents'_directions": {"[10-1]": [1.0, 0.0, 0.0], "[1-21]": [0.0, -1.0, 0.0]}, "atoms_A": [["Al", 0.0, 0.0, 7.572], ["Ni", 2.023, 1.168, 8.392], ["Al", 4.047, 2.336, 9.058], ["Ni", 0.0, 0.0, 9.995], ["Al", 2.023, 1.168, 10.817], ["Ni", 4.047, 2.336, 11.584], ["Al", 0.0, 0.0, 12.45], ["Ni", 2.023, 1.168, 13.316], ["Al", 4.047, 2.336, 14.083], ["Ni", 0.0, 0.0, 14.905], ["Al", 2.023, 1.168, 15.842], ["Ni", 4.047, 2.336, 16.508], ["Al", 0.0, 0.0, 17.328]]}, "run_times": ["r²SCAN relaxation of a bulk crystal, in VASP, 4 runs (1 to 2 atoms): 11 to 28 s each on 16 vCPUs (AMD EPYC).", "r²SCAN bands of a bulk crystal, in VASP (2 atoms): 209 s on 16 vCPUs (AMD EPYC).", "PBEsol relaxation of a bulk crystal, in VASP, 4 runs (1 to 2 atoms): 6 to 8 s each on 16 vCPUs (AMD EPYC).", "PBEsol bands of a bulk crystal, in VASP (2 atoms): 84 s on 16 vCPUs (AMD EPYC).", "RPBE relaxation of a bulk crystal, in VASP, 4 runs (1 to 2 atoms): 6 to 10 s each on 16 vCPUs (AMD EPYC).", "RPBE bands of a bulk crystal, in VASP (2 atoms): 85 s on 16 vCPUs (AMD EPYC).", "PBEsol relaxation of a film, in VASP, 2 runs (13 atoms): 90 to 328 s each on 16 vCPUs (AMD EPYC, Intel Xeon).", "r²SCAN relaxation of a film, in VASP (13 atoms): 159 s on 16 vCPUs (Intel Xeon).", "r²SCAN single point of a film, in VASP, 2 runs (13 atoms): 243 to 357 s each on 16 vCPUs (AMD EPYC, Intel Xeon).", "r²SCAN bands of a film, in VASP (13 atoms): 4,679 s on 16 vCPUs (AMD EPYC).", "r²SCAN single point of a bulk crystal, in VASP, 2 runs (1 to 2 atoms): 20 to 50 s each on 16 vCPUs (AMD EPYC, Intel Xeon).", "PBEsol bands of a film, in VASP (13 atoms): 803 s on 16 vCPUs (AMD EPYC).", "PBEsol single point of a bulk crystal, in VASP, 2 runs (1 to 2 atoms): 5 to 26 s each on 16 vCPUs (AMD EPYC, Intel Xeon).", "RPBE bands of a film, in VASP (13 atoms): 1,400 s on 16 vCPUs (AMD EPYC).", "RPBE single point of a bulk crystal, in VASP, 2 runs (1 to 2 atoms): 25 to 37 s each on 16 vCPUs (AMD EPYC, Intel Xeon)."]}